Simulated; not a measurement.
{"formula": "LaNiPdSb2", "space_group": "P4/nmm", "property": "Mössbauer parameters", "of": {"nucleus": "121Sb"}, "method": {"name": "r²SCAN", "program": "dft", "known_error": "In our tests its isomer shifts missed 16 measured ones by 0.5 mm/s on average, and its quadrupole couplings missed 83 measured ones of various elements, three of them Sb's, by 10% in the median."}, "notes": ["The parameters are for atoms at rest. Velocities are for the γ ray of 37.13 keV. The coupling is eQVzz, for the ground level's tabulated quadrupole moment Q of −543 mb (Stone, IAEA, INDC(NDS)-0833, 2021). A site's number counts its element's sites in the structure's order.", "The isomer shift is against InSb, from the density at the nucleus by a straight line that is fitted to the measured shifts of 16 sites. In our tests that line put InSb itself at +0.47 mm/s, and not at zero. How well it ranks similar crystals hasn't been tested.", "Spin–orbit coupling is left out, which can move the gradients at and beside Sb. In our tests it moved some heavy elements' by next to nothing, and Bi's in Bi₂Se₃ by over half."], "structure": {"origin_choice": 2, "cell": {"a": 4.544, "c": 10.541}, "sites": [["La", "2c", 0.25, 0.25, 0.2283], ["Ni", "2a", 0.75, 0.25, 0], ["Pd", "2c", 0.25, 0.25, 0.6373], ["Sb", "2b", 0.75, 0.25, 0.5], ["Sb", "2c", 0.25, 0.25, 0.8867]], "relaxed_in": "r²SCAN", "starting_structure": "a calculated one from the Open Quantum Materials Database"}, "values": {"sites": {"Sb1": {"isomer_shift_mm_per_s": -0.68, "quadrupole_coupling_mm_per_s": 9.06, "Vzz_1e21_V_per_m2": -20.7, "asymmetry": 0, "Vzz_axis": "along c"}, "Sb2": {"isomer_shift_mm_per_s": 2.21, "quadrupole_coupling_mm_per_s": -1.0, "Vzz_1e21_V_per_m2": 2.28, "asymmetry": 0, "Vzz_axis": "along c (towards a neighbouring Pd)"}}, "mean_isomer_shift_mm_per_s": 0.77}, "ground_state": {"method": "r²SCAN", "program": "dft", "energy_above_hull_meV_per_atom": 61, "magnetic_order": "none"}, "notes_on_the_results": {"notes": ["By Löwdin's projections, Sb1's valence shell holds 1.65 s and 3.41 p electrons, of which the p orbital along the axis of Vzz holds 1.30 electrons, and the two across it 1.05 each on average; Sb2's valence shell holds 1.54 s and 3.75 p electrons, of which the p orbital along the axis of Vzz holds 1.24 electrons, and the two across it 1.26 each on average. These counts move charge from anions to cations, so they compare only between sites with like neighbours, and to about 0.03 electron. In our tests such counts followed large changes of a gradient, but not always those of about 10%. In a few test crystals an s electron was worth about −19 mm/s of shift, and a p electron +1.", "The remaining notes are on the crystal's structure and ground state.", "The crystal lies 61 meV per atom above another structure of this formula, one from OQMD in space group P4/nmm too but with its atoms arranged differently."]}, "run_times": {"this_property": ["r²SCAN single point with electric field gradients, 2 runs (10 atoms): 20 s (864 k-points) and 54 s (1,800 k-points) on 16 vCPUs (Intel Xeon).", "r²SCAN single point (10 atoms, 384 k-points): 52 s on 4 vCPUs (Intel Xeon).", "Together these used 23 vCPU-minutes."]}}